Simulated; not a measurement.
{"material": "amorphous SiO₂/largely crystalline HfO₂ with an oxide layer of 50% Yb and 50% Zr, at 3.6×10¹⁴ cations/cm²", "family": "thinner and thicker dipole layers between amorphous silica and largely crystalline hafnia", "design": {"dopant": "Zr", "codopant": "Yb", "share": 50, "cations": 4}, "added_cations_1e14_per_cm2": {"Yb": 1.81, "Zr": 1.81}, "method": "Learned potentials made this structure. NEP89 quenched the two films, and PET-MAD relaxed them, and then, with every mass set to 25 u, melted the middle of the stack at 5000 K, held it at 3200 K for 4.5 ps, cooled it to 1400 K in 9 ps and then to 100 K, and relaxed it. r²SCAN in VASP at 420 eV (PAW, Γ point, dipole correction) then relaxed it for up to 12 steps, towards 0.12 eV/Å. Atoms tagged 0 stayed where the potentials put them, and those tagged 2 moved as one body. A threshold shift is the vacuum step of a blank, which is the same stack with a layer of HfO₂, less this stack's. The learned potential is poor for open 4f shells, so it melted Lu in place of Yb, and only the DFT relaxation tells the two apart. There Yb is trivalent, with its 4f electrons held in the core, so their levels are left out of the gap. Our DFT code has no PAW file of Eu, Gd or Yb with 4f in the core, so VASP calculated these cells. The undoped ones are our DFT code's. The blank's layer has as many cations as this one. What HSE06 adds to the blank is taken from a blank with eight. No cell was tested for whether bonds still join the silica to the hafnia.", "check_against_measurements": "At this dose the method failed its check. With La, Al and Y, mean shifts from the blank were 0.165 V off, where predicting no shift gives 0.166, though the three came out in the measured order. From the stack with no layer, which wasn't the check's zero, they were 0.05 V off. The measured values were interpolated or scaled from other doses, and the other elements and quantities are unchecked at this one. No measured shift was compared for Yb. No measured shift was compared for Zr.", "limits": "There is no silicon channel, gate metal or fixed charge, and the layer was put at the interface by hand. The potentials have no explicit long-range electrostatics. PET-MAD's energies favour large dipoles more than r²SCAN's do, so it probably exaggerates differences between layers. The slab's free faces can set its gap. The melt's height is fixed by an assumed volume for each oxide, which the added thickness mostly repeats.", "note": "This is one small glass. Its step scatters from glass to glass by 0.6 to 1.2 V, depending on the layer, so only the mean of many is a prediction. A state's shares are of its weight inside VASP's PAW spheres, and another division would give other shares.", "zero_of_the_shifts": "The blank only adds HfO₂ to HfO₂, which should shift nothing, yet its vacuum step lies 0.21 ± 0.05 V from that of the stack with no layer, for an unknown cause. So the zero of these shifts is unsure by about that much, and those from the blank were mostly more negative than the measured ones. This layer's mean shift is negative from the blank and positive from the stack with no layer, so the calculation doesn't show which way it moves a threshold.", "threshold_shift_of_all_cells_V": {"mean": -0.121, "standard_error": 0.069, "cells": 128, "mean_from_the_stack_with_no_layer": 0.092}, "r2SCAN": {"vacuum_step_hafnia_less_silica_eV": -2.071, "slab_gap_eV": 3.609, "highest_filled_state_shares": {"Si": 0.0, "O": 0.87, "Hf": 0.01, "Yb": 0.1, "Zr": 0.01}, "lowest_empty_state_shares": {"Si": 0.0, "O": 0.13, "Hf": 0.84, "Yb": 0.02, "Zr": 0.0}, "threshold_shift_V": 0.89, "largest_force_left_eV_per_angstrom": 0.148, "dopants": {"Yb": {"effective_coordination_number": 5.1, "oxygen_bond_angstrom": 2.178, "share_of_its_oxygens_on_Si": 0.78, "share_of_its_oxygens_on_Hf": 0.22}, "Zr": {"effective_coordination_number": 4.29, "oxygen_bond_angstrom": 2.016, "share_of_its_oxygens_on_Si": 0.67, "share_of_its_oxygens_on_Hf": 0.22}}, "Si_O_Si_bridges": 40, "oxygens_on_one_Si": 16, "O_O_bonds": 0}, "structure_from_the_learned_potentials": {"cell_angstrom": [10.5, 10.5, 28.0], "elements": "Si O O O O O O O O O Si Si O Si O O O O O Si O O Si Si Si O O Si O O O O O Si Si Si Si O O O Si O Si O O Si O Si O O O O O O O Si Si O O Si O Si Si O O Si O O O O O Si Hf Hf O Hf Hf O O O Hf O Hf O O O O O O O O O O O Hf Hf O O O O O O O O O O O Hf O O O Hf O Hf Hf O Hf O O Hf O Hf Hf O O Hf O O Hf O O Hf Hf O Hf O O O Hf O Hf O O Hf O Yb O O Zr O O Zr O Yb O", "tags": "01001000000011111010000110011010001111010101011010101011001001100001111011121212221222222221112211222112122112121211121212221112211121211112122111111111111", "positions_angstrom": [[1.001, 0.464, 6.404], [2.42, 10.147, 12.177], [0.733, 9.462, 5.778], [10.414, 1.648, 6.063], [1.683, 1.703, 16.915], [9.079, 9.995, 8.742], [3.467, 5.588, 7.617], [7.79, 6.24, 5.416], [2.524, 7.428, 5.791], [0.857, 7.606, 7.729], [3.625, 1.691, 6.868], [9.263, 5.832, 5.999], [0.95, 9.377, 10.038], [4.54, 8.251, 10.87], [7.755, 8.958, 10.608], [7.433, 2.346, 10.286], [8.591, 3.427, 12.521], [1.061, 4.887, 7.966], [2.93, 7.873, 11.026], [0.24, 6.236, 8.359], [2.949, 3.075, 7.355], [9.174, 3.035, 8.096], [0.988, 7.881, 6.127], [9.025, 4.618, 11.527], [1.783, 5.425, 13.901], [4.939, 6.402, 5.468], [7.831, 2.153, 6.038], [5.123, 1.212, 15.306], [0.542, 6.324, 9.962], [4.55, 7.909, 7.548], [4.848, 1.824, 10.243], [6.599, 3.22, 8.096], [0.977, 0.293, 8.01], [2.572, 4.368, 8.229], [2.698, 10.415, 13.734], [0.039, 0.012, 9.316], [1.295, 5.108, 10.799], [8.907, 6.131, 12.077], [10.41, 6.859, 5.407], [5.219, 8.407, 12.307], [3.802, 6.824, 6.583], [1.76, 1.161, 14.182], [9.294, 2.764, 6.472], [8.273, 4.645, 10.017], [5.089, 1.95, 6.2], [1.93, 8.019, 15.54], [2.514, 4.419, 9.903], [7.906, 3.385, 9.073], [4.222, 0.216, 14.315], [3.947, 0.714, 8.102], [6.51, 1.178, 12.238], [9.305, 6.053, 7.623], [10.196, 1.143, 10.388], [6.349, 5.993, 7.578], [1.823, 5.576, 12.299], [6.025, 2.328, 11.223], [7.565, 9.588, 9.072], [6.233, 4.165, 5.642], [0.431, 8.3, 12.269], [6.339, 5.727, 5.972], [6.504, 0.295, 8.846], [4.946, 0.488, 9.322], [1.674, 8.883, 11.382], [2.498, 0.951, 5.956], [7.126, 8.416, 8.053], [6.422, 2.822, 6.509], [9.533, 4.225, 5.747], [0.077, 4.124, 11.154], [5.407, 7.263, 9.853], [5.56, 3.704, 11.931], [4.51, 9.7, 10.13], [5.906, 7.376, 8.284], [0.689, 2.36, 15.311], [1.63, 3.05, 18.473], [3.628, 9.229, 18.85], [8.86, 6.925, 22.165], [5.488, 7.911, 18.429], [1.856, 8.18, 20.58], [6.747, 9.612, 18.902], [1.86, 0.205, 20.775], [3.609, 9.592, 21.064], [5.359, 8.18, 20.582], [7.027, 6.989, 15.602], [0.112, 5.776, 22.588], [3.609, 2.969, 22.535], [8.859, 5.453, 20.779], [0.109, 8.215, 22.537], [5.358, 2.929, 20.579], [7.105, 2.968, 22.534], [7.108, 8.218, 22.54], [3.61, 0.528, 22.589], [8.627, 10.084, 12.882], [1.861, 4.525, 17.014], [2.852, 7.221, 16.592], [3.609, 4.34, 21.064], [0.109, 9.59, 21.067], [5.166, 3.954, 16.89], [1.098, 6.711, 14.863], [0.11, 2.967, 22.533], [7.108, 0.528, 22.593], [1.86, 2.93, 20.579], [10.385, 1.632, 18.67], [9.695, 3.662, 16.623], [3.61, 5.778, 22.591], [3.315, 5.199, 14.385], [8.858, 8.18, 20.582], [5.361, 0.204, 20.775], [0.119, 0.119, 17.362], [2.466, 8.921, 14.369], [5.358, 5.454, 20.776], [3.652, 6.593, 18.863], [7.109, 9.59, 21.069], [6.166, 8.719, 16.52], [1.861, 6.925, 22.162], [5.57, 2.803, 18.332], [3.579, 3.738, 18.852], [8.866, 3.05, 18.461], [8.858, 0.204, 20.78], [7.612, 7.994, 13.982], [5.36, 1.675, 22.162], [7.286, 7.054, 18.679], [8.859, 1.676, 22.164], [5.359, 6.925, 22.165], [7.108, 5.779, 22.589], [5.406, 6.49, 16.882], [7.075, 10.414, 17.084], [7.13, 4.039, 18.941], [0.11, 0.528, 22.589], [1.86, 1.677, 22.162], [8.88, 9.466, 17.204], [0.317, 6.748, 18.067], [2.109, 8.006, 18.505], [7.108, 4.341, 21.064], [5.036, 1.181, 16.956], [0.11, 4.341, 21.063], [7.412, 1.739, 17.948], [6.48, 5.44, 14.513], [0.247, 9.248, 18.968], [9.061, 7.804, 18.423], [1.862, 5.455, 20.772], [0.042, 5.458, 16.488], [3.605, 8.219, 22.534], [8.858, 2.929, 20.58], [3.802, 5.361, 17.276], [4.921, 2.644, 14.632], [6.473, 9.801, 13.279], [8.821, 6.588, 16.471], [1.246, 9.023, 16.631], [8.914, 8.181, 12.194], [0.738, 4.327, 14.526], [9.844, 1.058, 15.772], [5.113, 4.355, 13.756], [0.071, 4.219, 18.979], [8.78, 1.427, 11.864], [6.607, 0.547, 15.125]]}, "structure_after_r2SCAN": {"cell_angstrom": [10.5, 10.5, 28.0], "elements": "Si O O O O O O O O O Si Si O Si O O O O O Si O O Si Si Si O O Si O O O O O Si Si Si Si O O O Si O Si O O Si O Si O O O O O O O Si Si O O Si O Si Si O O Si O O O O O Si Hf Hf O Hf Hf O O O Hf O Hf O O O O O O O O O O O Hf Hf O O O O O O O O O O O Hf O O O Hf O Hf Hf O Hf O O Hf O Hf Hf O O Hf O O Hf O O Hf Hf O Hf O O O Hf O Hf O O Hf O Yb O O Zr O O Zr O Yb O", "tags": "01001000000011111010000110011010001111010101011010101011001001100001111011121212221222222221112211222112122112121211121212221112211121211112122111111111111", "positions_angstrom": [[1.001, 0.464, 6.404], [2.503, 10.085, 11.88], [0.733, 9.462, 5.778], [10.414, 1.648, 6.063], [1.82, 1.604, 16.542], [9.079, 9.995, 8.742], [3.467, 5.588, 7.617], [7.79, 6.24, 5.416], [2.524, 7.428, 5.791], [0.857, 7.606, 7.729], [3.625, 1.691, 6.868], [9.263, 5.832, 5.999], [0.787, 9.233, 10.003], [4.534, 8.152, 10.795], [7.688, 8.991, 10.631], [7.486, 2.306, 10.249], [8.669, 3.388, 12.527], [1.061, 4.887, 7.966], [2.926, 7.774, 10.804], [0.24, 6.236, 8.359], [2.949, 3.075, 7.355], [9.174, 3.035, 8.096], [0.988, 7.881, 6.127], [9.09, 4.585, 11.525], [2.007, 5.338, 13.759], [4.939, 6.402, 5.468], [7.831, 2.153, 6.038], [5.269, 1.081, 15.003], [0.565, 6.308, 9.962], [4.55, 7.909, 7.548], [4.851, 1.764, 10.262], [6.599, 3.22, 8.096], [0.977, 0.293, 8.01], [2.572, 4.368, 8.229], [2.846, 10.331, 13.429], [0.038, -0.012, 9.293], [1.353, 5.078, 10.754], [9.022, 6.101, 12.057], [10.41, 6.859, 5.407], [5.133, 8.252, 12.268], [3.802, 6.824, 6.583], [1.908, 1.071, 13.882], [9.294, 2.764, 6.472], [8.301, 4.623, 10.038], [5.089, 1.95, 6.2], [2.124, 7.94, 15.226], [2.549, 4.368, 9.874], [7.906, 3.385, 9.073], [4.367, 0.086, 14.023], [3.947, 0.714, 8.102], [6.596, 1.107, 12.155], [9.305, 6.053, 7.623], [10.278, 1.124, 10.376], [6.349, 5.993, 7.578], [2.047, 5.521, 12.18], [6.081, 2.267, 11.169], [7.565, 9.588, 9.072], [6.233, 4.165, 5.642], [0.596, 8.182, 12.268], [6.339, 5.727, 5.972], [6.504, 0.295, 8.846], [4.946, 0.45, 9.309], [1.706, 8.777, 11.24], [2.498, 0.951, 5.956], [7.126, 8.416, 8.053], [6.422, 2.822, 6.509], [9.533, 4.225, 5.747], [0.145, 4.104, 11.159], [5.432, 7.169, 9.831], [5.687, 3.681, 11.839], [4.583, 9.621, 10.092], [5.906, 7.376, 8.284], [0.777, 2.234, 14.971], [1.838, 2.934, 18.086], [3.826, 9.117, 18.489], [9.061, 6.779, 21.76], [5.662, 7.821, 18.041], [2.057, 8.033, 20.176], [6.958, 9.502, 18.538], [2.06, 0.058, 20.371], [3.81, 9.445, 20.66], [5.56, 8.033, 20.178], [7.257, 6.883, 15.379], [0.313, 5.629, 22.184], [3.81, 2.822, 22.131], [9.06, 5.306, 20.374], [0.31, 8.069, 22.133], [5.558, 2.782, 20.175], [7.306, 2.821, 22.13], [7.309, 8.071, 22.136], [3.811, 0.382, 22.184], [8.801, 10.016, 12.77], [2.059, 4.438, 16.721], [3.106, 7.178, 16.246], [3.81, 4.194, 20.66], [0.31, 9.444, 20.662], [5.361, 3.866, 16.458], [1.278, 6.605, 14.654], [0.311, 2.82, 22.129], [7.309, 0.382, 22.189], [2.06, 2.784, 20.175], [10.579, 1.496, 18.322], [9.888, 3.498, 16.271], [3.811, 5.631, 22.187], [3.526, 5.14, 14.336], [9.059, 8.033, 20.178], [5.562, 0.058, 20.37], [0.301, -0.007, 17.016], [2.617, 8.833, 14.042], [5.559, 5.308, 20.371], [3.83, 6.469, 18.474], [7.31, 9.444, 20.664], [6.304, 8.643, 16.191], [2.062, 6.778, 21.758], [5.756, 2.716, 17.92], [3.8, 3.61, 18.458], [9.053, 2.875, 18.076], [9.059, 0.057, 20.375], [7.734, 7.927, 13.765], [5.561, 1.529, 21.758], [7.483, 6.974, 18.202], [9.06, 1.529, 21.76], [5.56, 6.779, 21.76], [7.308, 5.632, 22.184], [5.59, 6.392, 16.526], [7.312, 10.282, 16.721], [7.341, 3.903, 18.548], [0.311, 0.381, 22.185], [2.061, 1.53, 21.758], [9.084, 9.317, 16.84], [0.564, 6.638, 17.753], [2.318, 7.875, 18.135], [7.309, 4.195, 20.66], [5.172, 1.101, 16.648], [0.311, 4.194, 20.659], [7.587, 1.614, 17.555], [6.837, 5.294, 14.334], [0.428, 9.126, 18.601], [9.292, 7.676, 18.051], [2.063, 5.308, 20.368], [0.232, 5.303, 16.221], [3.806, 8.072, 22.13], [9.059, 2.783, 20.176], [3.987, 5.267, 16.858], [5.038, 2.492, 14.31], [6.561, 9.638, 12.984], [9.084, 6.472, 16.171], [1.446, 8.934, 16.316], [9.087, 8.152, 12.082], [0.96, 4.218, 14.31], [9.964, 0.907, 15.46], [5.351, 4.294, 13.685], [0.255, 4.086, 18.578], [8.841, 1.395, 11.821], [6.75, 0.417, 14.825]]}, "run_times": ["melt and quench of 2 cells with the learned potential PET-MAD, 64 runs (155 atoms): 2,494 to 3,785 s each on 4 vCPUs (AMD EPYC, Intel Xeon).", "r²SCAN relaxation in VASP, 128 runs (155 atoms): 905 to 5,719 s each on 16 vCPUs (AMD EPYC, Intel Xeon).", "HSE06 single point in VASP, 4 runs (155 atoms): 1,157 to 1,692 s each on 16 vCPUs (AMD EPYC, Intel Xeon)."]}